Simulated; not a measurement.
{"fragment": "Pt(cyclo[C(CH2)CHCHCHCH])", "formula": "PtC6H6", "face": "Pt(111)", "about": "Part of a network of reactions for the thermal atomic layer deposition of Pt on itself. The slab was cut from the crystal at rev-vdW-DF2's lattice (a = 3.954 Å), and is 6.8 Å thick, with its lowest 50% of atoms held. In rev-vdW-DF2's tests of this slab with Cl, CO and an adatom, a finer k-mesh than the energies' moved an energy of adsorption by up to 0.02 eV (1.5%), a wider cell (where the site was the same) by 0.03 eV (1.7%), and more held layers by 0.04 eV (2.7%), where the percentages are of those energies' mean size.", "method": "Plane-wave PAW DFT. rev-vdW-DF2 made the structures and vibrations, from starts that learned potentials proposed, and r²SCAN+rVV10, optB88-vdW and RPBE are single points on those structures. optB88-vdW is close kin to rev-vdW-DF2, so their agreement shows little, and RPBE has no dispersion, so it binds large fragments too weakly. A star marks what is adsorbed. Each fragment is alone in its cell on a clean face, where a film that grows is crowded and rough. Energies are electronic, with no zero-point energy unless they say so. The slab is Pt76, with its lowest 38 atoms held, in a cell of 1.29 nm² by 25 Å, with a dipole correction. Its k-mesh is 2×2 shifted for structures and 3×3 shifted for energies, which are extrapolated from a Gaussian smearing of 0.2 eV. Each energy had a search for lower electronic states. rev-vdW-DF2's also tested for a magnet, and the other methods have spin only where it found one. Free molecules and solids were relaxed in rev-vdW-DF2 too, in cells and meshes of their own, and each method has one cutoff for them and the slab. Atoms count as bonded within 1.22 times the sum of their covalent radii plus 0.1 Å, and hollows of different stacking aren't told apart. Wavenumbers are with the slab held still, so by the reduced mass the stretch of a bond to one of its atoms is too low, by up to about half where that atom is much the lighter.", "search": "The learned potential PET-MAD relaxed 112 starts, which were made by docking it at random sites. It then tried 96 changes to the lowest. Another learned potential relaxed 144 more starts. DFT relaxed 5 of the proposed structures.", "known_errors": ["Against 9 binding energies of H, O and small molecules on Ru, Rh and Ir, derived from measurements, the mean absolute error was 0.33 eV (29% of the mean size) in rev-vdW-DF2, 0.49 (43%) in r²SCAN+rVV10, 0.33 (29%) in optB88-vdW and 0.29 (25%) in RPBE. In rev-vdW-DF2, all of them were too strong. RPBE's error is mostly that of NH₃ and two alkanes, which it binds too weakly or not at all. In rev-vdW-DF2, 7 differences between them of over 0.2 eV (0.61 on average) were 25% off, and 100% had the right sign. So rev-vdW-DF2 missed our pass mark (0.2 eV and 25%, with differences under 50% off and 85% right in sign). Trends between faces are barely tested. No measured case had a halogen, a precursor or a large ligand, or was on Mo or a compound.", "In all 26 whole reactions that were checked against tabulated enthalpies (of metal halides, carbonyls and RuO₄), all four methods put the way from the gaseous precursor to the film too far uphill, by a mean 1.6 to 1.9 eV a molecule (47% to 57% of the mean size). Their spread doesn't show this error, and how it's shared among the steps is unknown.", "A random 75 early fragments were searched again, about three times as hard and from another seed. In rev-vdW-DF2 that found a state over 0.1 eV lower (3% of a mean formation energy) in 6 of them, by at most 0.8 eV. The larger ones among them had had about 50 to 65 starts on PET-MAD, where later ones have 112."], "first_starts_that_became_something_else_on_PET-MAD": {"Pt(cyclo[C(CH2)CCHCHCH])* + H*": 1}, "formation_energy_eV": {"reaction": "Pt(solid) + 6 CH4(g) → Pt(cyclo[C(CH2)CHCHCHCH])* + 9 H2(g)", "rev-vdW-DF2": 5.75, "r²SCAN+rVV10": 6.19, "optB88-vdW": 5.8, "RPBE": 7.92, "range": "2.17 eV, 34% of their mean size (0.44 eV without RPBE)", "signs": "agree"}, "in_rev-vdW-DF2": {"bonded": "Pt to 3 Pt; C to 1 Pt (×4)", "bonds_to_the_slab_Å": {"Pt1–Pt(s)": [2.56, 2.57, 2.64], "C6–Pt(s)": [2.17], "C8–Pt(s)": [2.09], "C10–Pt(s)": [2.21], "C12–Pt(s)": [2.22]}, "own_bonds_Å": {"Pt1–C2": 2.08, "C2–C5": 1.43, "C5–C6": 1.46, "C6–C8": 1.51, "C8–C10": 1.49, "C5–C12": 1.46, "C10–C12": 1.44}, "bader_charge_e": 0.13, "bader_charges_e": {"Pt1": 0.03, "C2": -0.08, "C5": 0.0, "C6": -0.06, "C8": -0.04, "C10": -0.06, "C12": -0.06}, "work_function_eV": {"clean": 5.95, "with_it": 4.74}, "d_band_centre_of_the_bonded_atoms_when_clean_eV": -2.18, "largest_move_of_a_slab_atom_Å": 0.23, "wavenumbers_cm-1": "69 79 93 132 135 159 250 317 379 409 444 608 624 653 695 752 827 856 870 905 909 912 948 958 1001 1035 1170 1206 1247 1277 1323 1368 1428 2931 3001 3007 3053 3075 3100", "poses_and_their_eV_above_it_on_the_structures_mesh": [["Pt to 3 Pt; C to 1 Pt (×5)", 0.0], ["Pt to 3 Pt; C to 1 Pt (×4)", 0.0], ["Pt to 3 Pt; C to 1 Pt (×4)", 0.02], ["Pt to 3 Pt; C to 1 Pt (×2)", 0.18]], "structure_Å": "Pt1 0.00 0.00 1.94; C2 0.19 1.52 3.35; H3 -0.68 1.34 4.01; H4 1.15 1.35 3.84; C5 0.10 2.75 2.61; C6 1.21 3.58 2.18; H7 2.21 3.43 2.61; C8 0.70 4.99 2.04; H9 1.18 5.76 2.65; C10 -0.78 4.87 2.14; H11 -1.42 5.71 2.41; C12 -1.13 3.49 2.38; H13 -2.09 3.16 2.77; Pt(s) -0.69 -1.67 0.02; Pt(s) -1.08 1.18 -0.05; Pt(s) 1.69 0.05 0.00; Pt(s) 1.32 2.86 0.14; Pt(s) 0.97 5.63 0.06; Pt(s) -1.38 3.95 0.22"}, "notes_on_the_results": {"doubts": ["It has a ring that lies on the slab, and holds its Pt by only one carbon, so it's well on the way to splitting."]}, "run_times": ["a search for a fragment's poses with the learned potential PET-MAD (89 atoms): 885 s on 16 vCPUs (Intel Xeon).", "relaxations with a learned potential, and not DFT (89 atoms): 34 s on one shared H100.", "rev-vdW-DF2 relaxation of a slab, 6 runs (76 to 89 atoms): 85 to 566 s each on 16 vCPUs (AMD EPYC, Intel Xeon).", "rev-vdW-DF2 single point on a slab, with a search for lower electronic states, 4 runs (76 to 89 atoms): 26 to 740 s each on 16 vCPUs (AMD EPYC).", "r²SCAN+rVV10 single point on a slab, with a search for lower electronic states, 2 runs (76 to 89 atoms): 201 to 344 s each on 16 vCPUs (AMD EPYC).", "optB88-vdW single point on a slab, with a search for lower electronic states, 2 runs (76 to 89 atoms): 106 to 199 s each on 16 vCPUs (AMD EPYC, Intel Xeon).", "RPBE single point on a slab, with a search for lower electronic states, 2 runs (76 to 89 atoms): 76 to 88 s each on 16 vCPUs (AMD EPYC, Intel Xeon).", "rev-vdW-DF2 force constants of an adsorbate by finite differences in the DFT code, 3 runs (89 atoms): 974 to 2,242 s each on 16 vCPUs (Intel Xeon)."]}